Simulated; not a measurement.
{"formula": "BaPtP2O7", "space_group": "Pnma", "property": "electric field gradients and quadrupole couplings", "method": {"name": "r²SCAN", "program": "dft", "known_error": "In our tests on 74 crystals, 83 quadrupole couplings of various elements lay typically 10% from the measured ones, and within 25% four times in five, though small ones can be far off."}, "notes": ["The gradients are for atoms at rest. Vzz is the tensor's principal value of largest size. A coupling is the size of eQVzz/h, for the isotope's tabulated quadrupole moment Q (Stone, IAEA, INDC(NDS)-0833, 2021). A site's number counts its element's sites in the structure's order.", "Spin–orbit coupling is left out, which can move the gradients at and beside Pt. In our tests it moved some heavy elements' by next to nothing, and Bi's in Bi₂Se₃ by over half.", "The remaining notes are on the crystal's structure and ground state.", "In our tests on compounds of Rh, Ir, Pd, Pt or Au with oxygen or a halogen, the gap in r²SCAN was typically 30 to 50% narrower than HSE06's, which may itself be too wide."], "caution": "Some of these results are doubtful; see the notes after them.", "structure": {"cell": {"a": 13.888, "b": 6.203, "c": 7.532}, "sites": [["Ba", "4c", 0.2386, 0.25, 0.2508], ["Pt", "4a", 0, 0, 0], ["P", "4c", 0.1205, 0.25, 0.7259], ["P", "4c", 0.4149, 0.25, 0.8164], ["O", "4c", 0.0239, 0.25, 0.6077], ["O", "4c", 0.2051, 0.25, 0.6046], ["O", "4c", 0.3451, 0.25, 0.9652], ["O", "8d", 0.0931, 0.5424, 0.2043], ["O", "8d", 0.1177, 0.0445, 0.8423]], "relaxed_in": "r²SCAN", "starting_structure": "a guess, made by putting other elements into another crystal's structure, and relaxing or resizing it with learned potentials"}, "values": {"sites": {"Ba": {"Vzz_1e21_V_per_m2": -9.09, "asymmetry": 0.14, "isotope": "137Ba", "quadrupole_coupling_size_MHz": 51.8, "highest_NQR_line_MHz": 26.0}, "Pt": {"Vzz_1e21_V_per_m2": null}, "P1": {"Vzz_1e21_V_per_m2": 4.86, "asymmetry": 0.81}, "P2": {"Vzz_1e21_V_per_m2": 5.21, "asymmetry": 0.73}, "O1": {"Vzz_1e21_V_per_m2": 12.8, "asymmetry": 0.65, "Vzz_axis": "at 26° to its shortest bond (to P)", "isotope": "17O", "quadrupole_coupling_size_MHz": 7.9, "highest_NQR_line_MHz": 2.22}, "O2": {"Vzz_1e21_V_per_m2": 7.76, "asymmetry": 0.05, "Vzz_axis": "towards a neighbouring P", "isotope": "17O", "quadrupole_coupling_size_MHz": 4.81, "highest_NQR_line_MHz": 1.44}, "O3": {"Vzz_1e21_V_per_m2": 7.98, "asymmetry": 0.06, "Vzz_axis": "towards a neighbouring P", "isotope": "17O", "quadrupole_coupling_size_MHz": 4.94, "highest_NQR_line_MHz": 1.48}, "O4": {"Vzz_1e21_V_per_m2": 10.2, "asymmetry": 0.95, "Vzz_axis": "at 27° to its shortest bond (to P)", "isotope": "17O", "quadrupole_coupling_size_MHz": 6.3, "highest_NQR_line_MHz": 1.68}, "O5": {"Vzz_1e21_V_per_m2": 9.85, "asymmetry": 0.94, "Vzz_axis": "at 28° to its shortest bond (to P)", "isotope": "17O", "quadrupole_coupling_size_MHz": 6.1, "highest_NQR_line_MHz": 1.63}}}, "ground_state": {"method": "r²SCAN", "program": "dft", "energy_above_hull_meV_per_atom": 0, "magnetic_order": "none"}, "notes_on_the_results": {"notes": ["In 10²¹ V/m², Vzz comes out as −29.8 (asymmetry 0.10) at Pt. That isn't given as a value, since it's what is left of large parts that cancel, on which our codes have disagreed.", "By Löwdin's projections, O1's p orbital along the axis of Vzz holds 1.48 electrons, and the two across it 1.80 each on average; O4's p orbital along the axis of Vzz holds 1.52 electrons, and the two across it 1.76 each on average; O5's p orbital along the axis of Vzz holds 1.52 electrons, and the two across it 1.76 each on average. These counts move charge from anions to cations, so they compare only between sites with like neighbours, and to about 0.03 electron. In our tests such counts followed large changes of a gradient, but not always those of about 10%.", "Where the asymmetry is near 1, Vzz's sign and axis say little."]}, "run_times": {"this_property": ["r²SCAN single point with electric field gradients (44 atoms, 64 k-points): 20 s on 16 vCPUs (AMD EPYC).", "r²SCAN single point (44 atoms, 64 k-points): 40 s on 16 vCPUs (AMD EPYC).", "Together these used 16 vCPU-minutes."]}}